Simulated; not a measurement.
{"formula": "SrMg2Pt4Ge4", "space_group": "I-42m", "property": "relaxed structure and formation energy", "method": {"name": "r²SCAN", "program": "our DFT code", "known_error": "On alloys and other crystals with few anions or none in our tests, it missed measured formation enthalpies by 0.05 eV per atom and volumes by 1.5% on average. Its competing phases and elements may have used any of our builds. Put on one zero, their energies agreed within 0.13 meV per atom in nine of ten, but about one magnetic run in fifty ended in another state."}, "notes": ["A learned potential took the relaxation's first steps, and DFT finished it. No distortion of lower symmetry was looked for, except any that an order of spins or orbitals brings, so the crystal may be unstable against one.", "The values with spin–orbit coupling rest on a further run, with no atom moved. All the others leave it out. In our tests on six compounds, our DFT code and VASP differed by 0.01 eV per atom on average in the coupling's effect on the formation energy.", "The hull is built from a list of measured and predicted phases of these elements, in the same method. Most of those were relaxed by a learned potential and then loosely by DFT, which in a few left the potential's cell as it was.", "In our tests the cohesive energies of 22 transition metals missed by 0.4 eV per atom on average, and a compound carries its elements' errors in proportion.", "The states at the Fermi level are averaged over about 0.1 eV.", "The formation energy is relative to fcc Sr (ferromagnetic in r²SCAN, unlike the real metal; the moments lower that metal by about 8 meV per Sr atom), hcp Mg, fcc Pt and diamond Ge.", "Our list of phases has no other structure of this formula, so none was compared."], "values": {"formation_energy_eV_per_atom": -0.711, "energy_above_hull_meV_per_atom": 36, "cohesive_energy_eV_per_atom": 4.66, "band_gap_eV": 0.0, "states_at_fermi_level_per_eV_per_atom": 0.32, "unenhanced_sommerfeld_coefficient_mJ_per_K2_per_mol_of_atoms": 0.76, "density_g_per_cm3": 9.31, "volume_Å3_per_atom": 19.57, "magnetic_order": "none", "formation_energy_with_spin_orbit_eV_per_atom": -0.692, "band_gap_with_spin_orbit_eV": 0.0, "states_at_fermi_level_with_spin_orbit_per_eV_per_atom": 0.31, "dimensions_of_bonding": 3, "is_polar": false, "nearest_neighbours_Å": {"Pt–Ge": 2.38, "Mg–Pt": 2.74, "Sr–Ge": 3.26}, "neighbours": {"Sr": "8 Ge (4 at 3.26 and 4 at 3.58 Å), 4 Pt at 3.37 Å and 4 Mg at 3.52 Å", "Mg": "4 Pt at 2.74 Å, 4 Ge at 3.05 Å and 2 Sr at 3.52 Å", "Pt": "4 Ge (1 at 2.38, 1 at 2.49 and 2 at 2.59 Å), 2 Mg at 2.74 Å, 2 Pt at 2.99 Å and 1 Sr at 3.37 Å", "Ge": "4 Pt (1 at 2.38, 1 at 2.49 and 2 at 2.59 Å), 2 Mg at 3.05 Å, 2 Sr at 3.26 and 3.58 Å and 1 Ge at 3.56 Å"}, "lowest_mixture_of_other_formulas": [{"formula": "Mg4Pt7Ge6", "space_group": "Im-3m", "share_of_atoms": 0.475, "formation_energy_eV_per_atom": -0.669, "structure_is_by_analogy": true}, {"formula": "SrMgPt2Ge2", "space_group": "P-3m1", "share_of_atoms": 0.42, "formation_energy_eV_per_atom": -0.841, "structure_is_from": "Alexandria"}, {"formula": "SrPtGe3", "space_group": "I4mm", "share_of_atoms": 0.07, "formation_energy_eV_per_atom": -0.657, "structure_is_from": "the Materials Project"}, {"formula": "SrPt2Ge2", "space_group": "P2_1/c", "share_of_atoms": 0.035, "formation_energy_eV_per_atom": -0.858, "structure_is_by_analogy": true}], "energy_above_that_mixture_meV_per_atom": 36}, "structure": {"cell": {"a": 7.037, "c": 8.696}, "sites": [["Sr", "2a", 0, 0, 0], ["Mg", "4c", 0, 0.5, 0], ["Pt", "8i", 0.1727, 0.1727, 0.4002], ["Ge", "8i", 0.1788, 0.1788, 0.686]], "relaxed_in": "r²SCAN", "before_relaxation": {"source": "a calculated one, made by putting other elements into a structure from the Materials Project or the Crystallography Open Database and relaxing it with the learned potential PET-OMat", "space_group": "I-42m", "cell": {"a": 7.112, "c": 8.762}, "sites": [["Sr", "2a", 0, 0, 0], ["Mg", "4c", 0, 0.5, 0], ["Pt", "8i", 0.1724, 0.1724, 0.4008], ["Ge", "8i", 0.1772, 0.1772, 0.6874]]}}, "notes_on_the_results": {"notes": ["No lower state came from starting with parallel spins."]}, "run_times": {"relaxation_and_ground_state": ["The learned potential PET-MAD, first guess at the structure, which DFT may not use (11 atoms): 13 s on 4 vCPUs (Intel Xeon).", "Our DFT code, r²SCAN single point, 5 runs (11 atoms): from 12 s (144 k-points, light settings) to 24 s (432 k-points) on 4 vCPUs (AMD EPYC), summing to 96 s.", "Our DFT code, r²SCAN relaxation (11 atoms, 192 k-points, 4 steps): 8 s on 16 vCPUs (AMD EPYC).", "Our DFT code, r²SCAN single point with band energies (11 atoms, 192 k-points, bands at 106 k-points): 15 s on 16 vCPUs (AMD EPYC).", "Our DFT code, r²SCAN single point with density of states (11 atoms, 5×5×5 k-mesh, 10×10×10 k-mesh for the density of states): 14 s on 16 vCPUs (AMD EPYC).", "Our DFT code, r²SCAN+SOC single point with density of states (11 atoms, 5×5×5 k-mesh, 10×10×10 k-mesh for the density of states): 44 s on 16 vCPUs (AMD EPYC).", "Together these used 29 vCPU-minutes."]}}